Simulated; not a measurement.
{"formula": "Ag3VO4", "space_group": "C2/c", "property": "the band gap in LAK, TASK, mTASK or HLE17, semilocal stand-ins for a hybrid", "method": {"name": "a meta-GGA made for gaps, starting from the crystal as relaxed in r²SCAN", "program": "VASP 6.6.1", "settings": {"functional": "TASK"}, "run_in": "TASK", "in_general": "Each meta-GGA is self-consistent on the ground state's structure and magnetic order, without spin–orbit coupling. Against measured gaps, our mean signed errors for s–p semiconductors and for insulators over 4.5 eV were: TASK +0.1 and −0.5 eV, mTASK +0.4 and +0.5, LAK −0.2 and −2.4, HLE17 −0.3 and −1.7, and r²SCAN −0.6 and −2.5. All were low for oxides with empty d shells, and TASK averaged −0.7 in oxides and fluorides. VASP gives the levels, and our own scripts find the band edges. Any check in GPAW calls Libxc through a wrapper of our own for LAK and HLE17, and makes some of its PAW files afresh."}, "values": {"band_gap_in_TASK_in_eV": 1.75, "excess_of_the_least_direct_gap_over_the_band_gap_in_TASK_in_eV": 0.24}, "structure": {"cell": {"a": 10.083, "b": 4.986, "c": 10.202, "beta": 115.64}, "sites": [["Ag", "4a", 0, 0, 0], ["Ag", "8f", 0.2378, 0.4528, 0.0945], ["V", "4e", 0, 0.5358, 0.25], ["O", "8f", 0.0931, 0.3329, 0.3979], ["O", "8f", 0.1207, 0.2653, 0.7127]], "relaxed_in": "r²SCAN", "starting_structure": "a measured one from the Crystallography Open Database"}, "notes_on_the_results": {"notes": ["Band gap in TASK, by VASP, on the structure that r²SCAN gave: 1.75 eV, indirect, from a point near k = (0, 0.59, 0) to a point near k = (0, 0.13, 0). The least direct gap is 2.00 eV, at a point near k = (0, 0.44, 0). Here k is in the reciprocal axes of the conventional cell.", "Band gap in r²SCAN itself, by our DFT code in the ground state: 1.16 eV, indirect, from a point near k = (0, 0.59, 0) to a point near k = (0, 0.13, 0)."]}, "run_times": {"this_calculation": ["VASP, TASK ground state and band-edge search (16 atoms, 50 k-points): 8.9 min on 16 vCPUs (AMD EPYC)."]}}